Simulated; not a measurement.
{"formula": "Mg2MnSbO6", "space_group": "P2_1/m", "property": "Bader charges", "method": {"name": "r²SCAN+U (U = 1.7 eV on Mn), with Bader's analysis of the density", "program": "our DFT code", "known_error": "In our tests on over 100 crystals, our DFT code's and VASP's mean charges of an element differed by 0.01 e in the median, and by about 0.3 e at most, in perchlorates, where our DFT code's match a calculation with all the electrons."}, "notes": ["Sites are numbered by element in the order of the structure's list, and are given only where an element's atoms differ by 0.05 e or more.", "A Bader charge is not an oxidation state: in a salt it's usually smaller, and in an alloy it also counts how the atoms share the space.", "Our own script averages the atoms' charges, and gives any maximum of the density on a bond between two like atoms of a non-metal or metalloid to those atoms.", "The values leave out spin–orbit coupling.", "The remaining notes are on the crystal's structure and ground state.", "Another structure of this formula, one from Alexandria in space group P1, lies 55 meV per atom below the crystal.", "In our tests on oxides, the gap in r²SCAN with a U missed measured ones by 0.5 eV on average, and was about as often too wide as too narrow.", "r²SCAN+U can choose the wrong magnetic order, or give one to a crystal that really has none."], "structure": {"cell": {"a": 5.244, "b": 7.451, "c": 5.344, "beta": 94.72}, "sites": [["Mg", "2e", 0.0261, 0.25, 0.5694], ["Mg", "2e", 0.5331, 0.25, 0.0276], ["Mn", "2a", 0, 0, 0], ["Sb", "2d", 0.5, 0, 0.5], ["O", "2e", 0.6336, 0.25, 0.4202], ["O", "2e", 0.892, 0.25, 0.9273], ["O", "4f", 0.1687, 0.063, 0.3208], ["O", "4f", 0.3438, 0.0705, 0.8015]], "relaxed_in": "r²SCAN+U (U = 1.7 eV on Mn)", "starting_structure": "a calculated one from the Alexandria database"}, "values": {"mean_charges_e": {"Mg": 1.77, "Mn": 1.85, "Sb": 3.05, "O": -1.41}, "charges_of_unlike_sites_e": {"O1": -1.44, "O2": -1.39, "O3": -1.36, "O4": -1.44}, "mean_basin_volumes_Å3": {"Mg": 5.0, "Mn": 7.9, "Sb": 8.8, "O": 12.9}}, "ground_state": {"method": "r²SCAN+U", "program": "our DFT code", "energy_above_hull_meV_per_atom": 84, "magnetic_order": "antiferromagnetic"}, "run_times": {"this_property": ["Our DFT code, r²SCAN+U single point with Bader charges (40 atoms, 96 k-points, spin-polarised): 47 s on 16 vCPUs (AMD EPYC)."]}}